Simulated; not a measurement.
{"film": "amorphous SiO₂ with one OH group to six Si", "guest": "Os", "method": "Plane-wave PAW DFT in our DFT code, at Γ, in fixed periodic cells with one added atom of the guest. Many starts were proposed by a learned potential, and r²SCAN found every structure here, with a cutoff of 330 eV, coarse grids and a held total spin. Energies are single points at those structures, with a free spin and the program's search for lower electronic states, in r²SCAN, r²SCAN+rVV10 and PBEsol at 570 eV, and in HSE06 and DD-PBE0 at 510 eV. (The cutoffs are smooth, and the program's warnings quote their upper ends, 10% higher.) Another method may prefer another site, spin or path than r²SCAN's. DD-PBE0 is PBE0 with 1/ε∞ of exact exchange, here 0.47. A full shell with a wide gap was tested for a magnetic state only in r²SCAN. There is no spin–orbit coupling, and no thermal or zero-point term. A cell's highest filled and lowest empty Kohn–Sham levels are given where they lie at the guest, shifted for its images, which can put them outside the gap.", "cells": "The film is modelled by 5 periodic cells, with no surface, which were chosen from 12 for a low energy and a wide gap. Each was built from chosen groups, with no dangling bond, by Wooten, Winer and Weaire's bond switching on our own rough springs, at a chosen 2.15 g/cm³, so its chemistry is assumed, and a deposited film has more defects. The learned potential PET-MAD-S 1.6 then relaxed each, with or without a brief anneal, and kept whichever of 60 or more local disturbances lowered it, and r²SCAN+rVV10 relaxed it to zero stress. This record uses 3 of them.", "check_against_measurements": "We found no measured energy of solution or charge level to check these against. Ten ions' bonds in silica, two silicate glasses and As₂Se₃ were a mean of 3.7% from those in X-ray absorption, and mostly too long, which missed our mark of 3%. The measured ions have compensating charges nearby, which these lack, and six are in a glass of another composition.", "known_errors": "Cells scatter by a median 0.14 eV, and in 10 trials another seed's first search moved the stablest energy by a mean of 0.15 eV (each about 6% of a typical one), and at worst by 0.65 eV. In cells four times as large, 9 energies at charge +1 moved by a mean of 0.02 eV (about 1%), 16 at +2 by 0.10 eV (2%), and 10 at higher charges by 0.25 eV (5%), and at worst by 0.53 eV. About a tenth of charged sites have a potential that is centred away from the guest, and can be further off. VASP's r²SCAN, at the same structures, differed from 21 energies of solution by a mean of 0.04 eV (1.5%). A search twice as hard found a site over 0.1 eV lower for 16 of 81 charges, and ended that much higher for 3. Real films have rarer and deeper sites, and other defects, than a few small cells do, and their density may differ.", "film_alone": {"atoms_in_a_cell": {"Si": 36, "O": 75, "H": 6}, "density_g_per_cm3": 2.2, "r²SCAN_permittivity_at_Γ_as_a_median_of_three_cells": {"static": 3.94, "optical": 2.13}, "gap_at_Γ_eV": {"r²SCAN": 6.36, "r²SCAN+rVV10": 6.23, "PBEsol": 5.64, "HSE06": 7.5, "DD-PBE0": 10.59}}, "definitions": "An energy of solution is that of moving one atom from its own crystal (hcp Os, relaxed in each semilocal method on a dense mesh), or from the vacuum, to the lowest site found in a cell. Any electrons go to or from the middle of that method's gap. A real contact sets another Fermi level, and each eV higher adds the charge × 1 eV, so a negative energy needn't mean that the metal dissolves. A charge is the whole cell's, and needn't be the guest's oxidation state. Its images are corrected by Kumagai and Oba's scheme. Charges from −1 to +3 were tried. A learned potential relaxed over 100 starts in a cell, in its voids and its bonds, and at each charge r²SCAN relaxed the lowest few and some others. The guest replaces no atom, so a slow reaction with the film could end lower. A charge has values only if r²SCAN leaves no loose electron, hole or spin in the film in at least half of the cells, though the film's own bonds may take up or give a pair of electrons. A level under 0 or over the gap lies in a band. Two of the film's atoms count as bonded up to 0.33 Å over their covalent radii's sum, unless both are Si, Ge, B or P and they share two or more N, O or C neighbours. A bond is listed as broken or made only if their distance also changes by over 0.5 Å, and a metal's contacts with metals, Si or Ge aren't listed.", "stablest_charge_at_mid-gap": {"r²SCAN": "0", "r²SCAN+rVV10": "0", "PBEsol": "0", "HSE06": "0", "DD-PBE0": "+1"}, "its_mean_energy_of_solution_eV": {"from_its_crystal": {"r²SCAN": 4.6, "r²SCAN+rVV10": 4.67, "PBEsol": 5.18}, "from_the_free_atom": {"r²SCAN": -3.48, "r²SCAN+rVV10": -3.89, "PBEsol": -4.28, "HSE06": -2.7, "DD-PBE0": -2.66}}, "references'_moments_μB": {"the_free_atom": 4.0}, "mean_charge_levels_over_the_valence_edge_eV": {"r²SCAN": {"+3/+2": -0.51, "+2/+1": 1.13, "+1/0": 2.65, "0/−1": 4.71}, "r²SCAN+rVV10": {"+3/+2": -0.48, "+2/+1": 1.14, "+1/0": 2.64, "0/−1": 4.71}, "PBEsol": {"+3/+2": -0.61, "+2/+1": 1.09, "+1/0": 2.15, "0/−1": 4.23}, "HSE06": {"+3/+2": 0.59, "+2/+1": 1.98, "+1/0": 3.64, "0/−1": 5.53}, "DD-PBE0": {"+3/+2": 2.59, "+2/+1": 3.75, "+1/0": 5.67, "0/−1": 7.53}}, "methods_agree_on": {"the_stablest_charge": false, "the_sign_from_its_crystal": true, "the_sign_from_the_free_atom": true}, "by_charge": {"−1": {"mean_from_its_crystal_eV": {"r²SCAN": 6.14, "r²SCAN+rVV10": 6.26, "PBEsol": 6.59}, "mean_from_the_free_atom_eV": {"r²SCAN": -1.95, "r²SCAN+rVV10": -2.3, "PBEsol": -2.87, "HSE06": -0.93, "DD-PBE0": -0.06}, "r²SCAN_lowest_sites": {"cell 1": {"from_its_crystal_eV": 6.13, "charge_correction_in_that_eV": 0.41, "film's_bonds_changed": {"broken": {"O–H": 2}}, "neighbours_Å": "H 1.57, H 1.65, O 1.98, O 2.06, O 2.15, O 2.54", "guest's_Bader_charge_e": 1.18, "cell's_moment_μB": 1.0, "guest's_Hirshfeld_moment_μB": 0.85, "highest_filled_level": {"over_the_film's_valence_edge_eV": 4.88, "share_on_the_guest": 0.64}, "lowest_empty_level": {"over_the_film's_valence_edge_eV": 6.15, "share_on_the_guest": 0.68}, "atoms_within_3.6_Å_of_the_guest_xyz": "H -0.07 0.20 -1.56; H 0.23 1.62 -0.23; O -1.91 0.17 0.51; O -0.23 -2.05 0.05; O 2.13 -0.09 -0.27; O -0.05 -0.60 2.47; H 2.42 0.48 -1.00; O 1.28 1.66 2.04; Si 0.42 2.76 1.10; Si -1.58 -2.70 0.55; Si -3.13 -0.55 -0.18; Si 0.74 0.66 3.16; O -1.19 3.07 0.75; Si 3.29 -1.13 0.33"}, "cell 2": {"from_its_crystal_eV": 6.15, "charge_correction_in_that_eV": 0.39, "film's_bonds_changed": {"broken": {"Si–O": 1, "O–H": 1}}, "neighbours_Å": "H 1.59, O 1.92, O 2.03, Si 2.20", "guest's_Bader_charge_e": 0.12, "cell's_moment_μB": 1.0, "guest's_Hirshfeld_moment_μB": 0.83, "highest_filled_level": {"over_the_film's_valence_edge_eV": 4.8, "share_on_the_guest": 0.61}, "lowest_empty_level": {"over_the_film's_valence_edge_eV": 6.04, "share_on_the_guest": 0.64}, "atoms_within_3.6_Å_of_the_guest_xyz": "H 1.32 -0.87 -0.17; O -0.22 1.14 1.52; O -0.60 -0.34 -1.91; Si -0.64 -1.90 0.89; O 0.60 2.78 -0.92; Si 0.46 -0.02 -3.05; O 1.78 0.78 -2.47; O -1.08 -3.00 -0.27; O -1.96 -1.81 1.89; Si -0.23 1.05 3.11; O 0.38 -2.85 1.84; H -2.16 -0.75 -2.59"}, "cell 3": {"from_its_crystal_eV": 6.13, "charge_correction_in_that_eV": 0.39, "film's_bonds_changed": {"broken": {"Si–O": 1, "O–H": 1}}, "neighbours_Å": "H 1.57, O 1.99, O 2.05, Si 2.21, O 2.43", "guest's_Bader_charge_e": 0.13, "cell's_moment_μB": 1.0, "guest's_Hirshfeld_moment_μB": 0.83, "highest_filled_level": {"over_the_film's_valence_edge_eV": 5.12, "share_on_the_guest": 0.64}, "lowest_empty_level": {"over_the_film's_valence_edge_eV": 6.38, "share_on_the_guest": 0.68}, "atoms_within_3.6_Å_of_the_guest_xyz": "H 0.26 -1.27 0.89; O 1.56 -0.34 -1.20; O -1.81 0.03 0.97; Si 0.62 0.84 1.95; O 0.13 1.77 -1.66; H -0.62 2.38 -1.69; Si -2.76 1.21 0.55; Si 2.87 -1.09 -0.75; O 2.06 1.67 1.84; O -2.77 1.34 -1.09; O 0.75 -0.23 3.20; O -2.48 -1.27 -1.82; O -1.13 -3.12 -0.35; O -0.30 2.01 2.72; O 3.12 -1.11 0.85; Si 1.62 2.39 -2.00"}}}, "0": {"mean_from_its_crystal_eV": {"r²SCAN": 4.6, "r²SCAN+rVV10": 4.67, "PBEsol": 5.18}, "mean_from_the_free_atom_eV": {"r²SCAN": -3.48, "r²SCAN+rVV10": -3.89, "PBEsol": -4.28, "HSE06": -2.7, "DD-PBE0": -2.29}, "r²SCAN_lowest_sites": {"cell 1": {"from_its_crystal_eV": 4.59, "film's_bonds_changed": {"broken": {"O–H": 2}}, "neighbours_Å": "H 1.57, H 1.58, O 1.99, O 2.02, O 2.19, O 2.21, O 2.44", "guest's_Bader_charge_e": 1.3, "cell's_moment_μB": 0, "highest_filled_level": {"over_the_film's_valence_edge_eV": 3.69, "share_on_the_guest": 0.64}, "lowest_empty_level": {"over_the_film's_valence_edge_eV": 5.72, "share_on_the_guest": 0.49}, "atoms_within_3.6_Å_of_the_guest_xyz": "H 0.16 -0.13 -1.56; H -0.23 1.25 -0.94; O -0.46 -1.92 -0.26; O -1.95 0.19 0.47; O 2.18 0.11 -0.22; O 0.53 1.63 1.40; O -0.17 -0.62 2.35; H 2.44 0.74 -0.90; Si 0.48 0.79 2.83; Si -1.83 -2.54 0.31; Si -3.22 -0.33 -0.32; Si 0.15 3.17 0.95; Si 3.30 -1.03 0.20; Si -1.60 -1.20 2.93"}, "cell 2": {"from_its_crystal_eV": 4.56, "film's_bonds_changed": {"broken": {"O–H": 2}}, "neighbours_Å": "H 1.55, H 1.57, O 1.94, O 1.95, O 2.46", "guest's_Bader_charge_e": 1.32, "cell's_moment_μB": 2.0, "guest's_Hirshfeld_moment_μB": 1.54, "highest_filled_level": {"over_the_film's_valence_edge_eV": 2.49, "share_on_the_guest": 0.68}, "lowest_empty_level": {"over_the_film's_valence_edge_eV": 4.55, "share_on_the_guest": 0.62}, "atoms_within_3.6_Å_of_the_guest_xyz": "H -1.19 0.49 -0.86; H -0.16 -1.30 -0.86; O -1.29 -0.50 1.36; O 1.17 0.75 -1.38; O 0.69 1.78 1.55; O 1.80 -0.55 1.94; Si 1.36 0.85 2.72; Si 0.92 1.43 -2.82; Si -1.94 -1.86 1.94; O -0.16 3.31 -0.36; O -2.44 -1.95 -1.50; Si 0.82 3.29 0.90; O -1.62 -3.02 0.84"}, "cell 3": {"from_its_crystal_eV": 4.66, "film's_bonds_changed": {"broken": {"Si–O": 1, "O–H": 1}}, "neighbours_Å": "H 1.57, O 1.92, O 1.93, Si 2.31, O 2.43", "guest's_Bader_charge_e": 0.63, "cell's_moment_μB": 2.0, "guest's_Hirshfeld_moment_μB": 1.52, "highest_filled_level": {"over_the_film's_valence_edge_eV": 2.33, "share_on_the_guest": 0.55}, "lowest_empty_level": {"over_the_film's_valence_edge_eV": 4.17, "share_on_the_guest": 0.64}, "atoms_within_3.6_Å_of_the_guest_xyz": "H 0.22 -1.34 0.79; O 1.56 -0.32 -1.07; O -1.70 0.15 0.90; Si 0.64 0.95 2.01; O 0.18 1.87 -1.53; H -0.60 2.41 -1.71; Si -2.76 1.32 0.54; Si 2.91 -1.10 -0.71; O 2.07 1.69 1.76; O -2.44 -1.22 -1.76; O 0.71 -0.19 3.16; O -2.77 1.38 -1.09; O -1.12 -3.09 -0.32; O -0.28 2.11 2.69; O 3.14 -1.07 0.89; Si 1.65 2.49 -1.99"}}}, "+1": {"mean_from_its_crystal_eV": {"r²SCAN": 5.13, "r²SCAN+rVV10": 5.15, "PBEsol": 5.85}, "mean_from_the_free_atom_eV": {"r²SCAN": -2.95, "r²SCAN+rVV10": -3.41, "PBEsol": -3.61, "HSE06": -2.59, "DD-PBE0": -2.66}, "r²SCAN_lowest_sites": {"cell 1": {"from_its_crystal_eV": 4.74, "charge_correction_in_that_eV": 0.39, "film's_bonds_changed": {"broken": {"O–H": 2}}, "neighbours_Å": "H 1.58, H 1.59, O 1.92, O 1.94, O 2.14, O 2.16, O 2.32", "guest's_Bader_charge_e": 1.66, "cell's_moment_μB": 1.0, "guest's_Hirshfeld_moment_μB": 0.74, "highest_filled_level": {"over_the_film's_valence_edge_eV": 0.86, "share_on_the_guest": 0.56}, "lowest_empty_level": {"over_the_film's_valence_edge_eV": 2.36, "share_on_the_guest": 0.63}, "atoms_within_3.6_Å_of_the_guest_xyz": "H -0.08 -0.07 -1.57; H -0.03 1.16 -1.08; O -0.36 -1.86 -0.29; O -1.88 0.28 0.40; O 2.11 0.00 -0.34; O 0.57 1.63 1.29; O -0.07 -0.58 2.25; H 2.32 0.53 -1.13; Si 0.59 0.83 2.77; Si -1.73 -2.55 0.28; Si -3.16 -0.29 -0.41; Si 0.28 3.23 0.89; Si -1.48 -1.17 2.90; Si 3.39 -1.01 0.14; O -2.00 -2.27 1.86; O -1.25 3.35 0.40"}, "cell 2": {"from_its_crystal_eV": 5.3, "charge_correction_in_that_eV": 0.42, "film's_bonds_changed": {"broken": {"O–H": 1}}, "neighbours_Å": "H 1.60, O 1.86, O 2.18, O 2.30", "guest's_Bader_charge_e": 1.33, "cell's_moment_μB": 3.0, "guest's_Hirshfeld_moment_μB": 2.48, "highest_filled_level": {"over_the_film's_valence_edge_eV": 0.99, "share_on_the_guest": 0.8}, "lowest_empty_level": {"over_the_film's_valence_edge_eV": 2.63, "share_on_the_guest": 0.72}, "atoms_within_3.6_Å_of_the_guest_xyz": "H -1.34 0.75 -0.44; O -0.46 -1.59 -0.86; O 0.56 1.89 0.94; O 2.01 -0.93 0.61; H 1.98 -1.66 1.27; O 2.55 0.09 -1.65; O -2.03 -0.81 2.48; Si -0.62 2.63 1.95; Si 3.21 -0.83 -0.50; Si 1.95 2.76 0.42; Si -0.42 -3.23 -1.03; O 2.05 2.61 -1.19; O -1.25 1.57 2.95"}, "cell 3": {"from_its_crystal_eV": 5.35, "charge_correction_in_that_eV": 0.4, "film's_bonds_changed": {"broken": {"O–H": 1}}, "neighbours_Å": "H 1.59, O 1.86, O 2.14, O 2.47, O 2.59", "guest's_Bader_charge_e": 1.31, "cell's_moment_μB": 3.0, "guest's_Hirshfeld_moment_μB": 2.43, "highest_filled_level": {"over_the_film's_valence_edge_eV": 1.17, "share_on_the_guest": 0.78}, "lowest_empty_level": {"over_the_film's_valence_edge_eV": 2.76, "share_on_the_guest": 0.71}, "atoms_within_3.6_Å_of_the_guest_xyz": "H 0.23 -0.87 -1.31; O 1.82 0.31 0.16; O -2.04 -0.63 -0.19; O -0.77 1.26 1.98; O 0.41 2.51 -0.50; O -0.87 -2.57 1.10; H -0.34 3.01 -0.84; O -2.48 1.93 0.18; Si -2.20 -2.26 0.24; Si -3.03 0.67 -0.71; Si 3.19 -0.48 0.52; H -2.01 0.55 -2.75; Si -2.21 2.07 1.78; Si 0.39 1.61 3.14"}}}, "+2": {"mean_from_its_crystal_eV": {"r²SCAN": 7.19, "r²SCAN+rVV10": 7.12, "PBEsol": 7.58}, "mean_from_the_free_atom_eV": {"r²SCAN": -0.9, "r²SCAN+rVV10": -1.44, "PBEsol": -1.88, "HSE06": -0.82, "DD-PBE0": -1.12}, "r²SCAN_lowest_sites": {"cell 1": {"from_its_crystal_eV": 6.74, "charge_correction_in_that_eV": 1.59, "film's_bonds_changed": {"broken": {"O–H": 1}}, "neighbours_Å": "H 1.58, O 1.84, O 2.05, O 2.09, O 2.12, O 2.39", "guest's_Bader_charge_e": 1.71, "cell's_moment_μB": 2.0, "guest's_Hirshfeld_moment_μB": 1.45, "highest_filled_level": {"over_the_film's_valence_edge_eV": -0.67, "share_on_the_guest": 0.67}, "lowest_empty_level": {"over_the_film's_valence_edge_eV": 0.89, "share_on_the_guest": 0.6}, "atoms_within_3.6_Å_of_the_guest_xyz": "H -0.05 0.64 -1.44; O -0.52 -1.72 -0.42; O 2.01 -0.09 -0.38; O -2.01 0.46 0.30; O 0.51 1.61 1.28; O -0.07 -0.60 2.31; H 2.19 0.36 -1.22; H -2.06 1.45 0.40; Si 0.56 0.84 2.80; Si -1.82 -2.54 0.26; Si 0.15 3.20 0.83; Si -3.36 -0.26 -0.45; O -1.40 3.09 0.30; Si 3.33 -1.08 0.13; O -1.92 -2.28 1.84; Si -1.48 -1.20 2.94"}, "cell 2": {"from_its_crystal_eV": 7.37, "charge_correction_in_that_eV": 1.62, "film's_bonds_changed": {"broken": {"O–H": 1}}, "neighbours_Å": "H 1.56, O 1.85, O 2.11, O 2.15, O 2.16", "guest's_Bader_charge_e": 1.64, "cell's_moment_μB": 2.0, "guest's_Hirshfeld_moment_μB": 1.47, "highest_filled_level": {"over_the_film's_valence_edge_eV": -0.9, "share_on_the_guest": 0.7}, "lowest_empty_level": {"over_the_film's_valence_edge_eV": 0.82, "share_on_the_guest": 0.62}, "atoms_within_3.6_Å_of_the_guest_xyz": "H 0.95 -1.15 0.44; O 1.04 0.54 -1.43; O -1.27 -0.42 1.63; O 1.08 1.34 1.27; O -1.08 -1.49 -1.14; H -1.04 0.18 2.38; O -1.64 0.48 -2.73; Si 1.76 0.60 2.65; O -1.06 -2.89 1.03; O 2.26 -0.87 2.22; Si -1.52 -1.11 -2.73; O 0.44 3.28 -0.31; O -1.89 2.54 -1.20; Si 1.29 1.46 -2.80; Si -1.67 -2.94 -0.46; Si -1.62 -2.02 2.25; Si 1.33 3.05 0.98"}, "cell 3": {"from_its_crystal_eV": 7.44, "charge_correction_in_that_eV": 1.63, "film's_bonds_changed": {"broken": {"O–H": 1}}, "neighbours_Å": "H 1.58, O 1.82, O 2.13, O 2.13, O 2.26, O 2.34", "guest's_Bader_charge_e": 1.69, "cell's_moment_μB": 2.0, "guest's_Hirshfeld_moment_μB": 1.46, "highest_filled_level": {"over_the_film's_valence_edge_eV": -1.17, "share_on_the_guest": 0.5}, "lowest_empty_level": {"over_the_film's_valence_edge_eV": 0.65, "share_on_the_guest": 0.63}, "atoms_within_3.6_Å_of_the_guest_xyz": "H 0.00 -0.23 -1.56; O 0.87 1.58 -0.17; O 1.87 -1.00 -0.18; O -1.90 0.91 0.28; O -1.70 -1.48 -0.13; O -0.48 0.42 2.25; H 1.82 -1.40 -1.07; Si -2.76 -0.25 -0.62; Si -1.92 1.22 1.96; H -1.88 -0.17 -2.71; Si 2.26 2.34 -0.73; O -2.67 0.02 -2.18; Si 0.74 0.85 3.36; O 2.03 1.38 2.57"}}}, "+3": {"mean_from_its_crystal_eV": {"r²SCAN": 10.88, "r²SCAN+rVV10": 10.72, "PBEsol": 11.01}, "mean_from_the_free_atom_eV": {"r²SCAN": 2.79, "r²SCAN+rVV10": 2.16, "PBEsol": 1.54, "HSE06": 2.34, "DD-PBE0": 1.58}, "r²SCAN_lowest_sites": {"cell 1": {"from_its_crystal_eV": 10.39, "charge_correction_in_that_eV": 3.52, "film's_bonds_changed": "none", "neighbours_Å": "O 2.03, O 2.06, O 2.08, O 2.13, O 2.19, O 2.29", "guest's_Bader_charge_e": 1.72, "cell's_moment_μB": 1.0, "guest's_Hirshfeld_moment_μB": 0.82, "highest_filled_level": {"over_the_film's_valence_edge_eV": -1.44, "share_on_the_guest": 0.69}, "lowest_empty_level": {"over_the_film's_valence_edge_eV": -0.24, "share_on_the_guest": 0.74}, "atoms_within_3.6_Å_of_the_guest_xyz": "O 1.70 -0.64 0.89; O 0.94 -0.40 -1.78; O -1.26 0.85 1.41; O -1.74 0.74 -0.99; O -0.78 -2.05 -0.02; O 1.21 1.86 0.56; H -1.24 -2.17 -0.87; H 1.79 0.03 -1.99; Si 2.22 0.87 1.46; Si -2.61 1.07 0.43; H -1.16 1.30 2.30; O -1.29 -1.33 -2.56; Si -2.19 0.03 -2.47; Si 0.27 -1.44 -3.00; Si 2.72 -1.94 0.38; O -3.43 -0.25 0.66"}, "cell 2": {"from_its_crystal_eV": 11.06, "charge_correction_in_that_eV": 3.56, "film's_bonds_changed": "none", "neighbours_Å": "O 2.04, O 2.14, O 2.15, O 2.17, O 2.20, O 2.22", "guest's_Bader_charge_e": 1.68, "cell's_moment_μB": 1.0, "guest's_Hirshfeld_moment_μB": 0.81, "highest_filled_level": {"over_the_film's_valence_edge_eV": -1.58, "share_on_the_guest": 0.73}, "lowest_empty_level": {"over_the_film's_valence_edge_eV": -0.35, "share_on_the_guest": 0.73}, "atoms_within_3.6_Å_of_the_guest_xyz": "O 0.37 1.45 -1.39; O -2.14 0.07 -0.09; O 0.32 1.71 1.26; O 1.97 -0.89 -0.14; O 0.32 -1.18 -1.83; O -0.91 -0.95 1.78; H -0.41 1.78 -1.89; H 2.76 -0.56 0.33; Si 2.01 -1.06 -1.83; Si -2.50 -0.99 1.18; O 2.56 1.80 -0.17; Si 2.04 1.75 -1.70; Si -2.86 0.37 -1.61; Si 1.82 2.59 1.04; Si -1.04 2.71 1.67; O -2.06 -0.53 -2.65; O 2.46 0.36 -2.41; Si -0.84 -1.50 -3.07; O -1.56 3.21 0.25"}, "cell 3": {"from_its_crystal_eV": 11.17, "charge_correction_in_that_eV": 3.57, "film's_bonds_changed": {"broken": {"Si–O": 1}, "made": {"Si–O": 1}}, "neighbours_Å": "O 1.82, O 2.09, O 2.14, O 2.14, O 2.53", "guest's_Bader_charge_e": 1.67, "cell's_moment_μB": 3.0, "guest's_Hirshfeld_moment_μB": 2.26, "highest_filled_level": {"over_the_film's_valence_edge_eV": -1.75, "share_on_the_guest": 0.83}, "lowest_empty_level": {"over_the_film's_valence_edge_eV": 0.17, "share_on_the_guest": 0.64}, "atoms_within_3.6_Å_of_the_guest_xyz": "O -0.04 -0.07 -1.82; O 0.53 -0.36 1.99; O 0.19 2.11 0.26; O -0.37 -2.11 -0.12; O -2.13 1.36 0.02; H -1.21 -2.34 -0.54; H 0.47 0.33 2.68; Si -1.35 2.51 0.90; O 1.97 -2.22 0.81; Si 1.06 -2.99 -0.26; Si 1.46 -1.77 2.31; Si 1.69 2.88 0.22; Si 0.69 -0.11 -3.33; O 2.52 2.24 -0.98; O -1.15 2.25 2.47"}}}}, "doubts": ["Some of these results are doubtful; see the notes after them."], "notes_on_the_results": {"doubts": ["At charge −1 in cell 3, the film ends 0.05 eV lower in r²SCAN once the guest is taken out again, and that gain isn't counted.", "At charge 0 in cell 3, the film ends 0.06 eV lower in r²SCAN once the guest is taken out again, and that gain isn't counted.", "At charge +1, the cells' sites rank quite differently in PBEsol and DD-PBE0 than in r²SCAN, so the mean there is probably too high, and its levels unsure.", "At charge +3 in cell 3, the film ends 0.05 eV lower in r²SCAN once the guest is taken out again, and that gain isn't counted."]}, "run_times": ["the guest's starting places, by geometry alone, 3 runs: 14 to 28 s each on 4 vCPUs (AMD EPYC 9755).", "relaxations with a learned potential, and not DFT, 30 runs (118 atoms): 5 to 26 s each on one shared H100.", "relaxations at each charge, in r²SCAN at the searches' cutoff, in our DFT code, 3 runs (118 atoms): 337 to 369 s each on one H100.", "single points in r²SCAN, then r²SCAN+rVV10, then PBEsol, with the search for lower states, in our DFT code, 18 runs (117 to 118 atoms): 43 to 669 s each on 8 vCPUs (AMD EPYC, AMD EPYC 9755, Intel Xeon).", "single points in HSE06, then DD-PBE0, with the search for lower states, in our DFT code, 3 runs (117 atoms): 13 to 15 s each on one H200.", "single points in HSE06, then DD-PBE0, with the search for lower states, in our DFT code, 15 runs (118 atoms): 33 to 66 s each on one H100.", "relaxations of the film with the guest taken out, in r²SCAN at the searches' cutoff, in our DFT code, 3 runs (117 atoms): 658 to 740 s each on 4 vCPUs (AMD EPYC 9755).", "single points in r²SCAN, with the search for lower states, in our DFT code, 3 runs (117 atoms): 187 to 261 s each on 8 vCPUs (AMD EPYC 9755).", "relaxations at each charge, in r²SCAN at the searches' cutoff, in our DFT code (118 atoms): 1,927 s on 4 vCPUs (AMD EPYC 9755).", "the free atom in r²SCAN, in our DFT code (1 atoms): 30 s on 8 vCPUs (AMD EPYC).", "the free atom in r²SCAN+rVV10, in our DFT code (1 atoms): 38 s on 8 vCPUs (AMD EPYC).", "the free atom in PBEsol, in our DFT code (1 atoms): 22 s on 8 vCPUs (AMD EPYC).", "the free atom in HSE06, in our DFT code (1 atoms): 49 s on 8 vCPUs (AMD EPYC).", "the free atom in DD-PBE0, in our DFT code (1 atoms): 134 s on 8 vCPUs (AMD EPYC 9755).", "the guest's own crystal, relaxed in r²SCAN, in our DFT code (2 atoms): 19 s on 8 vCPUs (AMD EPYC).", "the guest's own crystal, relaxed in r²SCAN+rVV10, in our DFT code (2 atoms): 22 s on 8 vCPUs (AMD EPYC).", "the guest's own crystal, relaxed in PBEsol, in our DFT code (2 atoms): 13 s on 8 vCPUs (AMD EPYC)."]}